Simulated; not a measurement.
{"formula": "Zn2ScSbO6", "space_group": "R3", "property": "effective masses", "method": {"name": "r²SCAN without spin–orbit coupling or phonons, as the bare bands' conductivity masses, averaged over each edge's carriers at 300 K", "program": "The DFT code and BoltzTraP2 26.3.1", "known_error": "We have no test on bands as narrow as its holes', whose masses depend strongly on the functional, and whose real carriers often hop as small polarons, while in our tests the electrons' masses of 12 semiconductors were 8% off HSE06's."}, "notes": ["A carrier's mass is the harmonic mean over directions.", "The distance to the next band is the least at one k-point, among the states within 0.1 eV of the edge.", "The remaining notes are on the crystal's structure and ground state.", "The gap in r²SCAN is typically 20 to 30% too narrow, by our tests."], "structure": {"cell": {"a": 5.23, "c": 14.038}, "sites": [["Zn", "3a", 0, 0, 0], ["Zn", "3a", 0, 0, 0.4947], ["Sc", "3a", 0, 0, 0.2173], ["Sb", "3a", 0, 0, 0.7124], ["O", "9b", 0.0327, 0.3396, 0.7845], ["O", "9b", 0.0414, 0.6777, 0.2891]], "relaxed_in": "r²SCAN", "starting_structure": "a calculated one, made by putting other elements into a structure from the Materials Project or the Crystallography Open Database and relaxing it with the learned potential PET-OMat"}, "values": {"electron_mass_mₑ": 0.35, "electron_masses_by_direction_mₑ": {"in the ab plane": 0.34, "along c": 0.38}, "electron_density_of_states_mass_mₑ": 0.35, "effective_density_of_conduction_states_at_300_K_per_cm3": 5.1e+18, "conduction_bottom_at": "Γ", "distance_to_the_next_conduction_band_eV": 2.13, "hole_mass_mₑ": 4.2, "hole_masses_by_direction_mₑ": {"in the ab plane": 3.8, "along c": 5.3}, "hole_density_of_states_mass_mₑ": 8.3, "effective_density_of_valence_states_at_300_K_per_cm3": 6e+20, "valence_top_at": "Γ", "distance_to_the_next_valence_band_eV": 0.0}, "ground_state": {"method": "r²SCAN", "program": "dft", "energy_above_hull_meV_per_atom": 8, "magnetic_order": "none"}, "run_times": {"this_property": ["r²SCAN single point with band energies, 2 runs (10 atoms, 98 k-points): 6 s (bands at 1 k-point) and 12 s (bands at 78 k-points) on 4 vCPUs (AMD EPYC).", "r²SCAN single point with band energies, 4 runs (10 atoms, 98 k-points): from 9 s (bands at 264 k-points) to 12 s (bands at 289 k-points) on 16 vCPUs (AMD EPYC), summing to 42 s.", "BoltzTraP2, band interpolation and Boltzmann transport (10 atoms, 5 bands, 607 irreducible k-points): 8 s on 4 vCPUs (Intel Xeon).", "Together these used 13 vCPU-minutes."]}}